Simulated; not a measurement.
{"formula": "Ga2O3", "space_group": "C2/m", "property": "point defect", "of": {"defect": "interstitial Ta"}, "method": {"name": "HSE06 supercell at one k-point, with the atoms relaxed from where r²SCAN left them after a search in PBEsol, and corrected for its size, with r²SCAN's changes of energy in a larger supercell of 160 atoms", "program": "VASP 6.6.1, with our DFT code for the band gap and the permittivities, and pydefect 0.10.1 for the correction", "known_error": "Twelve levels of V to Ni in five semiconductors, none an oxide or halide, lay 0.2 eV too near the valence band on average and up to 0.75; those tests had no larger supercell, no relaxation in the hybrid and no 4d or 5d guest. This method failed a later check on impurities of many sorts, though it would have passed without the cases in Ge. It missed 11 of 52 measured levels, and we allowed at most a fifth. With each missed one put at a band edge, it was off by 17% of the gap on average, and a guess of mid-gap by 24%. That leaves out 54 more, which it hadn't settled or hadn't been run for. Of the 33 in hosts other than Ge it missed 2, and was off by 9%, against that guess's 24%."}, "notes": ["Charges from +5 to +1 were calculated, in a supercell of 80 atoms whose images lie 9.5 Å apart. There, at one mean-value k-point, away from Γ, VASP relaxed 37 defect structures with PBEsol, and then, with r²SCAN, the best at each charge that the defect held. A relaxation stops, often at its first step in the second functional, once it is predicted to gain under 4 meV more in the first or 8 meV in the second, and that gain is counted. One that runs out of steps may have up to 50 meV left. The size correction (after Kumagai and Oba) uses a static permittivity of 10.0 to 12.4 by axis.", "Each charge's spin was chosen at a k-point that splits degenerate levels, and in PBEsol unless another came close there, so a higher one may be the true one. Only its likeliest places were calculated, so a lower one may have been missed. Only the nearest neighbours are listed, so longer bonds may be left out.", "Spin–orbit coupling is left out, though it is strong in the 5d shell of Ta, so any level or spin that involves that shell is less sure.", "The remaining notes are on the crystal's structure and ground state.", "The gap in r²SCAN is typically 20 to 30% too narrow, by our tests."], "caution": "Some of these results are doubtful; see the notes after them.", "structure": {"cell": {"a": 12.255, "b": 3.039, "c": 5.808, "beta": 103.81}, "sites": [["Ga", "4i", 0.0905, 0, 0.2948], ["Ga", "4i", 0.3413, 0, 0.1855], ["O", "4i", 0.1642, 0, 0.6092], ["O", "4i", 0.1733, 0, 0.0635], ["O", "4i", 0.4963, 0, 0.7562]], "relaxed_in": "r²SCAN", "starting_structure": "a measured one from the Crystallography Open Database"}, "values": {"host_band_gap_eV": 4.21, "stable_charges": null, "transition_levels": [{"charges": "+5/+3", "above_valence_band_eV": 2.63, "below_conduction_band_eV": 1.58}, {"charges": "+3/+2", "above_valence_band_eV": null, "below_conduction_band_eV": null}, {"charges": "+2/+1", "above_valence_band_eV": null, "below_conduction_band_eV": null}, {"charges": "+1/0", "above_valence_band_eV": null, "below_conduction_band_eV": null}]}, "ground_state": {"method": "r²SCAN", "program": "our DFT code", "energy_above_hull_meV_per_atom": 0, "magnetic_order": "none"}, "notes_on_the_results": {"notes": ["VASP then relaxed the perfect cell and six of the defect's structures in HSE06, on the same lattice. The perfect cell's atoms moved by up to 0.01 Å, which gained 0.03 eV, and the defect's structures were given the same moves beforehand. The valence-band top is the perfect cell's highest level, moved by r²SCAN's step from its k-point to the true top. The gap of 4.21 eV is HSE06's by our DFT code on r²SCAN's structure, plus the 0.03 eV by which relaxing widened it at the cell's k-point.", "With r²SCAN, VASP also relaxed the states that are stable or nearly so in a larger supercell, of 160 atoms whose images lie 12.2 Å apart, and corrected them likewise. That changed their energies by +0.77 eV at +5, +0.10 eV at +4 and +0.04 eV at +3. HSE06 wasn't run in that cell, and its energies at those charges are given the same changes. A still larger cell might move a level by up to as much again, either way.", "As the Fermi level rises through the gap, the defect's charge seems to go from +5 to +3, then +2, then +1, then 0. (+5/+3) lies 2.63 eV above the valence-band top and 1.58 eV below the conduction-band bottom. It takes more than one electron at once (negative U), and there the charge +4 lies 0.29 eV higher. (+3/+2) isn't settled: at a charge of +2, no state was found that holds its electron, but with a calculated band mass of 0.26 free-electron masses that would be bound too tightly for a hydrogen-like model. (+2/+1) isn't settled: at a charge of +2, no state was found that holds its electron, but with a calculated band mass of 0.26 free-electron masses that would be bound too tightly for a hydrogen-like model. (+1/0) isn't settled: at a charge of +1, a further electron may well be held like the one before it, but this method can't show by how much. It isn't known whether the defect can turn negative.", "Counting from the valence-band top, the study from r²SCAN's energies, in HSE06's gap of 4.18 eV on r²SCAN's structure, has (+5/+3) at 2.65 eV; (+3/+2) not settled; (+2/+1) not settled; (+1/0) not settled. Not all of that study's levels are settled.", "At a charge of +3, it has 6 O at 1.90 to 2.29 Å, and one Ga atom has moved 1.4 Å away from it. At a charge of +5, it has 6 O at 1.85 to 2.21 Å, and 2 Ga atoms have moved 1.4 to 1.5 Å away from it.", "In HSE06 some of the charge is in a band at a charge of +2, so that state is left out.", "The defect's own relaxation in HSE06 gained 0.06 eV at +5, 0.13 eV at +4, 0.04 eV at +3 and 0.10 eV at +1.", "The following capture's numbers are only for information, and aren't settled, since one of its two states isn't counted as stable. At a charge of +3 the defect can capture a hole from the valence-band top, which frees 2.34 eV. The atoms then move, by 4.7 amu^½ Å in mass-weighted distance, and give 1.43 eV to phonons, so the emission peaks at 0.91 eV. Of that relaxation, 0.38 eV is the correction for the cell's size, mostly for the ions' polarisation beyond it. The motion and its forces are only those within the cell. By the forces that set off that motion, the phonons' mean energy is 55 meV, and so the Huang–Rhys factor is 26. That makes the band 0.66 eV wide at half its height in the cold, and 0.74 eV at 300 K. The two states' parabolas cross 0.14 eV up, which is the classical barrier to capture without light. Any error in HSE06's gap passes into these energies. This capture is at the level (+4/+3), 2.34 eV above the valence-band top and 1.87 eV below the conduction-band bottom. That isn't among the levels above, since the state at a charge of +4 misses being stable by 0.29 eV where it comes nearest. In that state, with one unpaired electron and 61% of the atoms' spin on one Ta, it has 6 O at 1.90 to 2.23 Å, and one Ga atom has moved 1.6 Å away from it.", "Where Ta has a partly filled d or f shell, its levels are less sure, since its starting structures and spins come from semilocal functionals, and a hybrid too can misplace such a shell. At a charge of +5 the correction for the cell's size is 4.3 eV. It takes the charge as a point, and hasn't been tested here at so high a charge, so what rests on that state is less sure than usual.", "These further numbers aren't settled. A state at a charge of +2 isn't counted, since some of the charge is in a band. If it is counted, then by HSE06's own states, at +5, +4, +3, +2 and +1, (+3/+2) lies 0.08 eV below the conduction-band bottom, and (+2/+1) lies 0.64 eV inside the conduction band. The energy of so spread an electron depends on the cell. At its one k-point, the perfect crystal's lowest empty level lies 0.88 eV above the conduction-band bottom, and the electron gains up to 0.16 eV by exchange with itself.", "HSE06 often makes so wide a gap too narrow, by a few tenths of an eV or, in the widest, by over 2 eV, so levels may lie further from one edge or both than is given, and one just inside the true gap may be missed.", "This defect has no settled list of stable charges in HSE06 or DD-RSH-CAM, so the functionals aren't compared on those, or on whether it has donor or acceptor levels. The one level that can be compared is (+5/+3): r²SCAN, HSE06 and DD-RSH-CAM put it 63%, 62% and 65% of the way up their gaps, and differ by 3% of the gap. Levels that aren't settled in r²SCAN, HSE06 or DD-RSH-CAM are left out of this comparison, and the functionals may differ more on those. These results aren't independent: each hybrid starts from r²SCAN's structures and spins and tries no other charge, and r²SCAN takes HSE06's band edges.", "Across a series of dopants between the atoms in this crystal, r²SCAN, HSE06 and DD-RSH-CAM mostly agree on the trend of the levels that all three give as values. Among 9 dopants, 30 pairs of those levels have the same charges and lie at least 5% of the gap apart in some functional, and all three put 28 of these pairs in the same order. That leaves out any level that one of them doesn't settle, on which they may agree less. On whether a dopant can turn positive, negative, both or neither anywhere in the gap, they agree for 9 of the 9 whose stable charges all three give."]}, "run_times": {"this_property": ["Our DFT code, r²SCAN single point (10 atoms, 96 k-points): 14 s on 4 vCPUs (Intel Xeon).", "Our DFT code, HSE06 single point with band energies (10 atoms, 72 k-points, bands at 5 k-points): 32 s on 16 vCPUs (Intel Xeon).", "Our DFT code, r²SCAN single point with band energies (10 atoms, 200 k-points, bands at 4 k-points): 5 s on 4 vCPUs (Intel Xeon).", "Our DFT code, r²SCAN DFPT Γ-point phonons, permittivity and Born charges with their ground state (10 atoms, 96 k-points, further k-points of its own for the field's response): 20 s on 16 vCPUs (Intel Xeon).", "pydefect, finite-size charge corrections, 56 runs: 1 to 4 s each on 4 vCPUs (AMD EPYC), summing to 1.9 min.", "Its runs, timed or not, include those on the perfect crystal, and the semilocal search for the defect's structures."]}}